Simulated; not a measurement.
{"material": "amorphous SiO₂/largely crystalline HfO₂ with an oxide layer of 75% Ra and 25% Y", "family": "dipole layers between amorphous silica and largely crystalline hafnia", "design": {"dopant": "Ra", "codopant": "Y", "share": 25}, "added_cations_1e14_per_cm2": {"Ra": 5.44, "Y": 1.81}, "method": "Learned potentials made this structure. NEP89 quenched the two films, and PET-MAD relaxed them, and then, with every mass set to 25 u, melted the middle of the stack at 5000 K, held it at 3200 K for 4.5 ps, cooled it to 1400 K in 9 ps and then to 100 K, and relaxed it. r²SCAN at 500 eV (PAW, Γ point, dipole correction) then relaxed it for up to 12 steps, towards 0.12 eV/Å. Atoms tagged 0 stayed where the potentials put them, and those tagged 2 moved as one body. The undoped stacks' and crystalline oxides' values were calculated beforehand in the DFT code, with the same PAW files. A threshold shift is the vacuum step of a blank, which is the same stack with a layer of HfO₂, less this stack's.", "check_against_measurements": "This method missed its check: for six elements, differences between mean shifts were 0.32 V off, where 0.25 was allowed and predicting no change gives 0.44. That supports a large change's direction, and not its size. The other quantities are unchecked. No measured shift was compared for Ra. Measured with Y alone, in other stacks: −0.14 V for 0.1 nm of its oxide, and −0.22 V for 0.7 nm (Zheng et al., IEEE Transactions on Electron Devices, 2022).", "limits": "There is no silicon channel, gate metal or fixed charge, and the layer was put at the interface by hand. The potentials have no explicit long-range electrostatics. PET-MAD's energies favour large dipoles more than r²SCAN's do, so it probably exaggerates differences between layers. The slab's free faces can set its gap. The melt's height is fixed by an assumed volume for each oxide, which the added thickness mostly repeats.", "note": "This is one small glass. Its step scatters from glass to glass by 0.6 to 1.2 V, depending on the layer, so only the mean of many is a prediction. A state's shares are as the DFT code divides it among the atoms, and another division would give other shares.", "zero_of_the_shifts": "The blank only adds HfO₂ to HfO₂, which should shift nothing, yet its vacuum step lies 0.26 ± 0.05 V from that of the stack with no layer, for an unknown cause. So the zero of these shifts is unsure by about that much, and those from the blank were mostly more negative than the measured ones.", "threshold_shift_of_all_cells_V": {"mean": -0.952, "standard_error": 0.089, "cells": 128, "mean_from_the_stack_with_no_layer": -0.687}, "r2SCAN": {"vacuum_step_hafnia_less_silica_eV": 0.715, "slab_gap_eV": 3.382, "highest_filled_state_shares": {"O": 0.95, "Si": 0.0, "Hf": 0.05, "Ra": 0.0, "Y": 0.0}, "lowest_empty_state_shares": {"O": 0.66, "Si": 0.27, "Hf": 0.0, "Ra": 0.02, "Y": 0.04}, "threshold_shift_V": -2.098, "largest_force_left_eV_per_angstrom": 0.067, "dopants": {"Ra": {"effective_coordination_number": 6.33, "oxygen_bond_angstrom": 2.821, "share_of_its_oxygens_on_Si": 0.41, "share_of_its_oxygens_on_Hf": 0.59}, "Y": {"effective_coordination_number": 3.85, "oxygen_bond_angstrom": 2.152, "share_of_its_oxygens_on_Si": 0.5, "share_of_its_oxygens_on_Hf": 0.5}}, "Si_O_Si_bridges": 43, "oxygens_on_one_Si": 9, "O_O_bonds": 0}, "structure_from_the_learned_potentials": {"cell_angstrom": [10.5, 10.5, 30.0], "elements": "O O O O O O O O Si O Si O O O Si O Si O O Si O Si O O Si Si Si O O O Si O O O Si O Si O O O Si O O O O O O O O Si Si Si Si O Si O O O O Si O O Si O Si O Si O O O Si Si Hf O O Hf Hf O O O O Hf O O O O O Hf O Hf O O O O Hf O O Hf O Hf O Hf O O O O O O Hf O O O O Hf Hf Hf O Hf O O Hf O O O Hf O Hf O O O Hf Hf O O Hf O Hf O O O Hf O Hf O Ra O O O Y O O Ra Ra O O O O Ra Ra Y Ra", "tags": "00101010110110110010100000011110010101010110100010100010111100111010101121212222121221211112112121121212221122221211212211212212212211211112121111111111111111111", "positions_angstrom": [[5.346, 7.885, 5.628], [6.791, 5.822, 6.029], [8.25, 2.124, 10.339], [0.037, 2.566, 6.844], [2.972, 8.491, 12.65], [3.437, 4.273, 8.263], [9.952, 3.032, 12.229], [1.665, 0.792, 5.876], [4.188, 8.898, 11.719], [6.119, 2.805, 9.217], [1.586, 2.216, 6.638], [7.211, 4.87, 9.952], [9.392, 7.469, 9.996], [2.336, 8.826, 7.374], [7.399, 1.938, 8.982], [2.172, 3.695, 10.381], [7.77, 0.373, 6.477], [4.191, 5.452, 6.004], [5.932, 2.198, 11.592], [1.474, 7.513, 7.851], [9.902, 0.166, 12.529], [8.383, 5.905, 6.298], [7.542, 0.557, 8.072], [5.347, 9.317, 7.824], [9.937, 8.491, 6.088], [5.214, 8.133, 8.939], [2.143, 9.734, 6.013], [7.088, 4.241, 12.303], [4.702, 4.434, 11.097], [4.165, 8.346, 10.148], [10.074, 0.018, 10.949], [5.153, 6.782, 8.024], [8.458, 3.424, 8.163], [3.475, 2.427, 12.359], [2.932, 2.97, 9.078], [5.489, 8.201, 12.45], [5.375, 6.476, 6.427], [8.017, 8.081, 12.023], [8.534, 5.994, 7.923], [4.488, 10.497, 11.674], [9.028, 3.075, 6.665], [2.407, 8.575, 16.066], [9.824, 4.276, 9.977], [8.937, 9.77, 6.178], [0.629, 7.139, 11.914], [9.098, 7.178, 5.551], [3.725, 9.862, 5.572], [1.899, 6.135, 7.071], [8.656, 9.942, 10.305], [8.52, 4.809, 9.034], [8.115, 8.403, 10.432], [2.922, 4.879, 6.832], [5.168, 9.394, 6.196], [10.449, 7.977, 7.543], [7.726, 4.978, 13.626], [0.84, 8.941, 5.309], [6.73, 8.151, 9.652], [0.098, 1.412, 10.196], [0.697, 9.404, 10.551], [3.237, 3.89, 11.656], [6.382, 10.398, 5.763], [2.355, 1.893, 8.024], [0.438, 7.803, 10.484], [3.883, 1.903, 9.882], [6.259, 3.776, 10.915], [8.192, 1.866, 5.969], [4.454, 1.562, 11.36], [2.261, 3.598, 6.04], [1.504, 7.182, 9.424], [8.988, 4.465, 5.814], [9.744, 2.703, 10.703], [6.927, 7.988, 13.206], [3.896, 2.377, 24.266], [9.35, 1.604, 19.135], [2.607, 4.13, 24.636], [2.413, 10.292, 17.222], [1.23, 4.129, 23.166], [0.108, 9.38, 22.869], [7.888, 5.873, 22.675], [7.882, 9.374, 22.675], [9.243, 4.096, 20.446], [3.892, 9.377, 24.266], [0.684, 0.609, 16.828], [5.361, 5.878, 22.868], [5.047, 7.628, 24.687], [4.339, 2.649, 20.108], [2.634, 9.378, 22.683], [8.107, 5.734, 20.503], [6.618, 5.834, 19.015], [2.652, 7.047, 17.362], [1.551, 0.65, 21.023], [7.852, 7.626, 24.627], [6.686, 4.138, 21.05], [4.953, 3.7, 17.362], [1.23, 7.63, 23.168], [7.082, 0.583, 20.931], [2.602, 0.628, 24.637], [5.363, 7.394, 19.418], [1.263, 7.684, 20.98], [3.898, 5.877, 24.264], [7.034, 2.807, 18.859], [6.481, 4.129, 23.161], [3.52, 1.143, 16.333], [10.293, 7.63, 24.691], [5.048, 4.128, 24.688], [2.604, 7.63, 24.639], [9.15, 6.145, 18.627], [3.33, 0.092, 19.053], [9.141, 9.377, 24.259], [2.638, 5.881, 22.682], [0.11, 2.38, 22.87], [5.357, 9.38, 22.871], [1.416, 6.185, 18.8], [9.143, 2.379, 24.259], [7.856, 9.196, 20.587], [8.084, 2.414, 20.501], [5.044, 0.629, 24.69], [2.454, 2.378, 20.363], [7.851, 0.63, 24.624], [10.291, 0.629, 24.688], [9.53, 0.054, 17.765], [9.105, 7.474, 20.787], [7.854, 4.131, 24.636], [9.556, 9.591, 19.621], [6.474, 0.63, 23.158], [7.885, 2.387, 22.675], [2.437, 9.4, 20.45], [0.113, 5.881, 22.875], [10.295, 4.127, 24.69], [2.564, 5.47, 16.184], [1.228, 0.629, 23.166], [9.142, 5.877, 24.261], [2.471, 4.85, 12.686], [7.575, 4.017, 14.881], [6.477, 7.629, 23.158], [6.589, 7.558, 21.077], [2.457, 6.003, 20.574], [8.143, 0.565, 16.516], [1.686, 4.171, 20.984], [2.636, 2.376, 22.684], [10.34, 7.682, 19.151], [5.358, 2.38, 22.87], [5.48, 4.04, 19.251], [1.684, 8.735, 18.604], [0.613, 8.875, 13.973], [9.741, 8.516, 17.31], [3.788, 7.9, 20.531], [4.55, 7.534, 17.546], [3.08, 3.274, 16.724], [4.066, 5.586, 19.508], [7.207, 8.937, 14.438], [7.583, 7.224, 16.625], [7.897, 1.409, 13.92], [9.229, 5.58, 13.484], [6.795, 6.415, 13.779], [6.718, 8.876, 18.878], [1.953, 2.843, 18.478], [10.022, 3.81, 17.902], [5.821, 0.794, 17.769], [0.286, 5.04, 12.183], [4.003, 6.426, 14.072]]}, "structure_after_r2SCAN": {"cell_angstrom": [10.5, 10.5, 30.0], "elements": "O O O O O O O O Si O Si O O O Si O Si O O Si O Si O O Si Si Si O O O Si O O O Si O Si O O O Si O O O O O O O O Si Si Si Si O Si O O O O Si O O Si O Si O Si O O O Si Si Hf O O Hf Hf O O O O Hf O O O O O Hf O Hf O O O O Hf O O Hf O Hf O Hf O O O O O O Hf O O O O Hf Hf Hf O Hf O O Hf O O O Hf O Hf O O O Hf Hf O O Hf O Hf O O O Hf O Hf O Ra O O O Y O O Ra Ra O O O O Ra Ra Y Ra", "tags": "00101010110110110010100000011110010101010110100010100010111100111010101121212222121221211112112121121212221122221211212211212212212211211112121111111111111111111", "positions_angstrom": [[5.346, 7.885, 5.628], [6.791, 5.822, 6.029], [8.226, 2.123, 10.338], [0.037, 2.566, 6.844], [2.789, 8.708, 12.424], [3.437, 4.273, 8.263], [9.908, 3.041, 12.255], [1.665, 0.792, 5.876], [4.079, 8.966, 11.594], [6.103, 2.811, 9.129], [1.586, 2.216, 6.638], [7.197, 4.868, 9.939], [9.395, 7.431, 9.989], [2.336, 8.826, 7.374], [7.375, 1.931, 8.989], [2.194, 3.68, 10.381], [7.77, 0.373, 6.477], [4.191, 5.452, 6.004], [5.944, 2.227, 11.525], [1.474, 7.513, 7.851], [9.716, 0.136, 12.514], [8.383, 5.905, 6.298], [7.542, 0.557, 8.072], [5.347, 9.317, 7.824], [9.937, 8.491, 6.088], [5.214, 8.133, 8.939], [2.143, 9.734, 6.013], [7.139, 4.196, 12.302], [4.704, 4.452, 11.106], [4.095, 8.397, 10.034], [10.012, -0.015, 10.968], [5.153, 6.782, 8.024], [8.458, 3.424, 8.163], [3.501, 2.405, 12.315], [2.932, 2.97, 9.078], [5.292, 8.119, 12.314], [5.375, 6.476, 6.427], [7.888, 7.962, 11.94], [8.534, 5.994, 7.923], [4.621, 10.506, 11.555], [9.028, 3.075, 6.665], [1.644, 8.372, 15.798], [9.801, 4.263, 9.987], [8.937, 9.77, 6.178], [0.591, 7.072, 11.928], [9.098, 7.178, 5.551], [3.725, 9.862, 5.572], [1.899, 6.135, 7.071], [8.613, 9.9, 10.26], [8.52, 4.809, 9.034], [8.106, 8.359, 10.386], [2.922, 4.879, 6.832], [5.168, 9.394, 6.196], [10.449, 7.977, 7.543], [7.617, 5.04, 13.632], [0.84, 8.941, 5.309], [6.725, 8.116, 9.596], [0.056, 1.395, 10.238], [0.625, 9.384, 10.535], [3.244, 3.896, 11.674], [6.382, 10.398, 5.763], [2.355, 1.893, 8.024], [0.442, 7.779, 10.518], [3.901, 1.898, 9.827], [6.253, 3.816, 10.932], [8.192, 1.866, 5.969], [4.476, 1.567, 11.299], [2.261, 3.598, 6.04], [1.496, 7.181, 9.419], [8.988, 4.465, 5.814], [9.716, 2.699, 10.732], [6.712, 7.902, 13.052], [3.069, 2.311, 23.928], [8.623, 1.562, 18.865], [1.78, 4.064, 24.298], [1.684, 10.132, 16.886], [0.404, 4.062, 22.828], [-0.719, 9.313, 22.531], [7.061, 5.806, 22.337], [7.056, 9.308, 22.336], [8.41, 4.061, 20.163], [3.066, 9.311, 23.928], [-0.036, 0.452, 16.458], [4.534, 5.812, 22.53], [4.22, 7.561, 24.349], [3.489, 2.624, 19.786], [1.808, 9.311, 22.345], [7.27, 5.673, 20.174], [5.747, 5.778, 18.702], [1.894, 6.84, 17.137], [0.747, 0.577, 20.667], [7.026, 7.56, 24.289], [5.823, 4.093, 20.721], [4.14, 3.541, 17.034], [0.403, 7.564, 22.83], [6.264, 0.533, 20.567], [1.775, 0.561, 24.299], [4.539, 7.35, 19.073], [0.436, 7.605, 20.658], [3.071, 5.811, 23.926], [6.276, 2.836, 18.527], [5.655, 4.062, 22.823], [2.783, 0.981, 16.003], [9.466, 7.564, 24.353], [4.222, 4.061, 24.35], [1.778, 7.564, 24.301], [8.296, 6.097, 18.326], [2.599, -0.061, 18.721], [8.314, 9.311, 23.92], [1.811, 5.815, 22.344], [-0.716, 2.313, 22.532], [4.53, 9.313, 22.533], [0.534, 6.099, 18.494], [8.316, 2.312, 23.921], [7.018, 9.138, 20.255], [7.305, 2.369, 20.155], [4.217, 0.562, 24.352], [1.6, 2.325, 19.981], [7.024, 0.564, 24.285], [9.464, 0.562, 24.349], [8.823, 0.03, 17.498], [8.268, 7.417, 20.482], [7.027, 4.064, 24.298], [8.721, 9.523, 19.314], [5.647, 0.563, 22.82], [7.058, 2.32, 22.337], [1.636, 9.324, 20.116], [-0.713, 5.814, 22.536], [9.469, 4.06, 24.351], [1.768, 5.366, 15.866], [0.401, 0.562, 22.828], [8.316, 5.81, 23.923], [2.462, 4.803, 12.722], [7.507, 4.153, 14.946], [5.65, 7.563, 22.819], [5.743, 7.499, 20.744], [1.62, 5.93, 20.235], [7.465, 0.624, 16.298], [0.875, 4.099, 20.649], [1.809, 2.309, 22.346], [9.506, 7.613, 18.843], [4.532, 2.313, 22.532], [4.647, 3.981, 18.905], [0.863, 8.656, 18.306], [-0.551, 8.573, 14.175], [8.963, 8.461, 16.995], [2.952, 7.779, 20.204], [3.814, 7.441, 17.145], [2.288, 3.116, 16.338], [3.143, 5.556, 18.989], [7.068, 8.887, 14.233], [6.771, 7.101, 16.438], [7.649, 1.485, 13.8], [9.109, 5.694, 13.522], [6.564, 6.36, 13.656], [5.89, 8.814, 18.555], [1.137, 2.735, 18.091], [9.124, 3.783, 17.461], [5.058, 0.751, 17.541], [0.257, 5.024, 12.365], [3.463, 6.885, 14.097]]}, "run_times": ["melt and quench of 2 cells with the learned potential PET-MAD, 64 runs (161 atoms): 4,298 to 8,013 s each on 4 vCPUs (AMD EPYC).", "r²SCAN relaxation, 128 runs (161 atoms): 317 to 2,439 s each on 16 vCPUs (AMD EPYC, Intel Xeon).", "HSE06 single point, 4 runs (161 atoms): 705 to 939 s each on 16 vCPUs (AMD EPYC, Intel Xeon)."]}